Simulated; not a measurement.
{"formula": "Nb3N", "space_group": "Pnma", "property": "relaxed structure and formation energy", "method": {"name": "r²SCAN", "program": "dft", "known_error": "On compounds other than oxides and halides in our tests, it missed measured formation enthalpies by 0.06 eV per atom and volumes by 1.6% on average. Its competing phases and elements may have used any of our builds. Put on one zero, their energies agreed within 0.13 meV per atom in nine of ten, but about one magnetic run in fifty ended in another state."}, "notes": ["A learned potential took the relaxation's first steps, and DFT finished it. No distortion of lower symmetry was looked for, except any that an order of spins or orbitals brings, so the crystal may be unstable against one.", "The hull is built from a list of measured and predicted phases of these elements, in the same method. Most of those were relaxed by a learned potential and then loosely by DFT, which in a few left the potential's cell as it was.", "In our tests the cohesive energies of 22 transition metals missed by 0.4 eV per atom on average, and a compound carries its elements' errors in proportion.", "A label such as Nb1 counts that element's sites, in the structure's order.", "The formation energy is relative to bcc Nb and N₂ molecules.", "Our list of phases has no other structure of this formula, so none was compared."], "caution": "Some of these results are doubtful; see the notes after them.", "structure": {"cell": {"a": 5.517, "b": 8.014, "c": 5.471}, "sites": [["Nb", "4c", 0.0722, 0.25, 0.1332], ["Nb", "8d", 0.1637, 0.0732, 0.6577], ["N", "4a", 0, 0, 0]], "relaxed_in": "r²SCAN", "before_relaxation": {"source": "a calculated one from the Alexandria database", "space_group": "Pnma", "cell": {"a": 5.566, "b": 8.064, "c": 5.49}, "sites": [["Nb", "4c", 0.0725, 0.25, 0.1343], ["Nb", "8d", 0.1642, 0.0736, 0.6572], ["N", "4a", 0, 0, 0]]}}, "values": {"formation_energy_eV_per_atom": -0.713, "energy_above_hull_meV_per_atom": 76, "cohesive_energy_eV_per_atom": 6.73, "band_gap_eV": 0.0, "states_at_fermi_level_per_eV_per_atom": 0.3, "unenhanced_sommerfeld_coefficient_mJ_per_K2_per_mol_of_atoms": 0.7, "density_g_per_cm3": 8.04, "volume_Å3_per_atom": 15.12, "magnetic_order": "none", "dimensions_of_bonding": 3, "is_polar": false, "nearest_neighbours_Å": {"Nb–N": 2.13}, "neighbours": {"Nb1": "2 N at 2.17 Å (135° apart) and 12 Nb at 2.97 to 3.24 Å", "Nb2": "2 N at 2.13 and 2.16 Å (130° apart) and 11 Nb at 2.76 to 3.24 Å", "N": "6 Nb (2 at 2.13, 2 at 2.16 and 2 at 2.17 Å) [NNb₆ octahedron, angles 86 to 94°]"}, "lowest_mixture_of_other_formulas": [{"formula": "Nb2N", "space_group": "P-31m", "share_of_atoms": 0.75, "formation_energy_eV_per_atom": -1.052, "structure_is_from": "the Materials Project"}, {"formula": "Nb", "share_of_atoms": 0.25}], "energy_above_that_mixture_meV_per_atom": 76}, "notes_on_the_results": {"notes": ["The states at the Fermi level are averaged over about 0.1 eV. Its bands overlap so little that this average may be what gives it most of them, so they and the Sommerfeld coefficient are only rough.", "No lower state came from starting with parallel spins.", "It has no gap, as the valence and conduction bands overlap, by at least 0.19 eV."]}, "run_times": {"relaxation_and_ground_state": ["The learned potential PET-MAD, first guess at the structure, which DFT may not use (16 atoms): 17 s on 4 vCPUs (AMD EPYC).", "r²SCAN single point, 4 runs (16 atoms): from 12 s (36 k-points, spin-polarised) to 38 s (150 k-points, spin-polarised, light settings) on 4 vCPUs, summing to 1.7 min.", "r²SCAN single point (16 atoms, 150 k-points, spin-polarised, light settings): 7 s on 16 vCPUs (AMD EPYC).", "r²SCAN relaxation (16 atoms, 150 k-points, 6 steps): 22 s on 4 vCPUs (Intel Xeon 6975P-C).", "r²SCAN single point with band energies, 2 runs (16 atoms, 200 k-points): 13 s (bands at 45 k-points) and 24 s (bands at 176 k-points) on 16 vCPUs (Intel Xeon).", "r²SCAN single point with band energies, 2 runs (16 atoms, 200 k-points): 27 s (bands at 10 k-points) and 77 s (bands at 522 k-points) on 4 vCPUs.", "Together these used 28 vCPU-minutes."]}}